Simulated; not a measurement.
{"formula": "K3SbS4", "space_group": "Cmc2_1", "property": "the electronic and static permittivities, Born charges and optical vibrations at Γ", "method": {"name": "the dielectric response, starting from the crystal as relaxed in LDA", "program": "our DFT code", "run_in": "LDA", "as_run": ["Our DFT code calculated the response to a field and the vibrations at Γ by perturbation theory in LDA, for the relaxed crystal."], "by_quantity": ["birefringence: LDA, of the electrons alone, at long wavelengths; in size", "refractive index: LDA, of the electrons alone, at long wavelengths"], "in_general": "Perturbation theory gives the electronic permittivity and, except in most magnets, the Born charges. Where it can't take the ground state's functional, another stands in. Harmonic vibrations give the ions' part. Against measurements, r²SCAN's electronic permittivity was typically 5% off (HSE06's 2%), at worst 31% high or 66% low, and the top frequency 3%. Across 120 crystals, r²SCAN's static permittivity was typically 4% off below 20, and 21% above. Our DFT code gives the electrons' response and force constants. A repeat uses VASP. Our own scripts take slopes where runs give only forces or Berry phases, impose symmetry and sum rules, find the modes, and apply Gonze and Lee's formulas."}, "notes": ["Our DFT code calculated the response to a field and the vibrations at Γ by perturbation theory in LDA, for the relaxed crystal."], "structure": {"cell": {"a": 10.316, "b": 10.969, "c": 7.471}, "sites": [["K", "4a", 0, 0.2059, 0], ["K", "8b", 0.2254, 0.4718, 0.0105], ["Sb", "4a", 0, 0.2551, 0.501], ["S", "4a", 0, 0.0666, 0.3504], ["S", "4a", 0, 0.415, 0.2919], ["S", "8b", 0.1853, 0.2698, 0.6814]], "relaxed_in": "LDA", "starting_structure": "a measured one from the Crystallography Open Database"}, "values": {"electronic_permittivity": 4.39, "static_permittivity": 7.7, "refractive_index": 2.095, "birefringence": 0.031, "lowest_optical_vibration_at_Γ_in_cm⁻¹": 28, "highest_vibration_at_Γ_without_the_longitudinal_shift_in_cm⁻¹": 370, "highest_vibration_at_Γ_with_the_longitudinal_shift_in_cm⁻¹": 379}, "notes_on_the_results": {"notes": ["Electronic permittivity ε∞, with the ions held: 4.45 along a, 4.32 along b and 4.39 along c, with a mean of 4.39. Well below the gap and above the vibrations, the mean gives a refractive index of 2.095, and the birefringence is 0.031.", "Born charges in e, as means over directions: K1 +1.18 (principal values +1.06, +1.12 and +1.36), K2 +1.17 (principal values +1.05, +1.09 and +1.38), Sb +2.92, S1 −1.68 (principal values −2.22, −1.48 and −1.36), S2 −1.64 (principal values −2.18, −1.38 and −1.34), S3 −1.56 (principal values −2.02, −1.38 and −1.28). For a shift and a field along c they are +1.36, +1.09, +2.93, −1.45, −1.87 and −1.57.", "Static permittivity, with the ions free and the cell held: 8.13 along a, 7.24 along b and 7.65 along c, with a mean of 7.67. Of the 3.28 that the ions add to the mean, 0.51 comes from the vibration at 198 cm⁻¹ (kinetic energy 66% S and 29% K), 0.49 from that at 73 cm⁻¹ (80% K and 12% Sb) and 0.45 from that at 199 cm⁻¹ (66% S and 30% K). The lowest vibration that adds 0.1 or more is at 47 cm⁻¹ (49% K, 28% S and 23% Sb), and adds 0.13. The polar vibrations' mean frequency, weighted by what each adds and taken over inverse squares, is 104 cm⁻¹.", "Optical vibrations at Γ, without the longitudinal shift, run from 28 to 370 cm⁻¹, and number 45. The lowest one's kinetic energy is 73% K and 23% S, and the highest one's 72% S and 27% Sb. With the field that a long polar wave brings, the highest frequency in any direction is 379 cm⁻¹."]}, "run_times": {"this_calculation": ["Our DFT code, LDA DFPT Γ-point phonons, permittivity and Born charges with their ground state (16 atoms, 36 k-points, 36-point k-mesh for the density and further k-points of its own for the field's response): 56 s on 16 vCPUs (Intel Xeon)."]}}